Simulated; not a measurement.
{"formula": "K3AcSc2Te6", "space_group": "C2/m", "property": "Bader charges", "method": {"name": "r²SCAN+rVV10, with Bader's analysis of the density", "program": "our DFT code", "known_error": "In our tests on over 100 crystals, our DFT code's and VASP's mean charges of an element differed by 0.01 e in the median, and by about 0.3 e at most, in perchlorates, where our DFT code's match a calculation with all the electrons."}, "notes": ["A Bader charge is not an oxidation state: in a salt it's usually smaller, and in an alloy it also counts how the atoms share the space.", "Our own script averages the atoms' charges, and gives any maximum of the density on a bond between two like atoms of a non-metal or metalloid to those atoms.", "The values leave out spin–orbit coupling.", "The remaining notes are on the crystal's structure and ground state.", "The gap in r²SCAN+rVV10 is typically 20 to 30% too narrow, by our tests.", "With spin–orbit coupling a gap in r²SCAN+rVV10 is usually too narrow, so it needn't be nearer the real one than the gap without."], "structure": {"cell": {"a": 7.735, "b": 13.408, "c": 8.511, "beta": 107.89}, "sites": [["K", "2a", 0, 0, 0], ["K", "4g", 0, 0.3424, 0], ["Sc", "4h", 0, 0.168, 0.5], ["Ac", "2d", 0, 0.5, 0.5], ["Te", "4i", 0.2057, 0, 0.7059], ["Te", "8j", 0.2479, 0.1816, 0.2909]], "relaxed_in": "r²SCAN+rVV10", "starting_structure": "a calculated one from the Alexandria database"}, "values": {"mean_charges_e": {"K": 0.79, "Sc": 1.73, "Ac": 1.9, "Te": -1.29}, "mean_basin_volumes_Å3": {"K": 22.6, "Sc": 12.4, "Ac": 26.9, "Te": 50.1}}, "ground_state": {"method": "r²SCAN+rVV10", "program": "our DFT code", "energy_above_hull_meV_per_atom": 30, "magnetic_order": "none"}, "run_times": {"this_property": ["Our DFT code, r²SCAN+rVV10 single point with Bader charges (12 atoms, 100 k-points): 16 s on 16 vCPUs (Intel Xeon)."]}}